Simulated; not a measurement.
{"formula": "Hg(PF6)I", "space_group": "P1", "property": "relaxed structure and formation energy", "method": {"name": "r²SCAN+rVV10", "program": "dft", "known_error": "On layered crystals in our tests, it missed measured formation enthalpies by 0.08 eV per atom and volumes by 1.9% on average; but in 131 F-rich crystals, r²SCAN+rVV10, mostly without a U, made every volume smaller than the measured one, by 6% on average. Its competing phases and elements may have used any of our builds. Put on one zero, their energies agreed within 0.13 meV per atom in nine of ten, but about one magnetic run in fifty ended in another state."}, "notes": ["The values with spin–orbit coupling rest on a further run, with no atom moved. All the others leave it out.", "The hull is built from a list of measured and predicted phases of these elements, in the same method. Most of those were relaxed by a learned potential and then loosely by DFT, which in a few left the potential's cell as it was.", "A label such as F1 counts that element's sites, in the structure's order.", "Our list of phases has no other structure of this formula, so none was compared.", "The gap of a halide in r²SCAN+rVV10 is typically 25 to 35% too narrow, by our tests."], "caution": "Some of these results are doubtful; see the notes after them.", "values": {"formation_energy_eV_per_atom": -2.257, "energy_above_hull_meV_per_atom": 0, "cohesive_energy_eV_per_atom": 3.49, "band_gap_eV": 2.06, "gap_is_direct": false, "least_direct_gap_eV": 2.3, "density_g_per_cm3": 5.15, "volume_Å3_per_atom": 16.93, "magnetic_order": "none", "formation_energy_with_spin_orbit_eV_per_atom": -2.253, "band_gap_with_spin_orbit_eV": 2.0, "least_direct_gap_with_spin_orbit_eV": 2.24, "dimensions_of_bonding": 2, "is_polar": true, "nearest_neighbours_Å": {"P–F": 1.58, "Hg–F": 2.5, "Hg–I": 2.69}, "neighbours": {"Hg": "5 F at 2.50 to 2.92 Å and 2 I at 2.69 and 2.70 Å [1 more F at 3.12 Å]", "P": "6 F at 1.58 to 1.65 Å", "I": "2 Hg at 2.69 and 2.70 Å (124° apart)", "F1 and F4": "1 P at 1.58 to 1.60 Å", "F2, F3 and F5": "1 P at 1.62 to 1.64 Å and 1 Hg at 2.50 to 2.75 Å (P–F–Hg 99 to 108°)", "F6": "1 P at 1.65 Å and 2 Hg at 2.66 and 2.92 Å"}, "lowest_mixture_of_other_formulas": [{"formula": "PF5", "space_group": "P6_3/mmc", "share_of_atoms": 0.667, "formation_energy_eV_per_atom": -2.827, "structure_is_from": "the Materials Project"}, {"formula": "HgF2", "space_group": "Pnma", "share_of_atoms": 0.167, "formation_energy_eV_per_atom": -1.662, "structure_is_from": "the Materials Project"}, {"formula": "HgI2", "space_group": "Cmc2_1", "share_of_atoms": 0.167, "formation_energy_eV_per_atom": -0.332, "structure_is_from": "the Materials Project"}], "energy_above_that_mixture_meV_per_atom": -40}, "structure": {"cell": {"a": 4.76, "b": 5.181, "c": 6.275, "alpha": 92.76, "beta": 89.99, "gamma": 80.29}, "sites": [["Hg", "1a", 0, 0, 0], ["P", "1a", 0.982, 0.5623, 0.3641], ["I", "1a", 0.4863, 0.0781, 0.8111], ["F", "1a", 0.1112, 0.629, 0.5911], ["F", "1a", 0.1672, 0.2702, 0.3533], ["F", "1a", 0.2443, 0.6683, 0.2444], ["F", "1a", 0.7233, 0.4612, 0.4727], ["F", "1a", 0.8015, 0.859, 0.3579], ["F", "1a", 0.856, 0.5023, 0.1257]], "relaxed_in": "r²SCAN+rVV10", "before_relaxation": {"source": "a calculated one from the Alexandria database", "space_group": "P1", "cell": {"a": 4.845, "b": 5.159, "c": 6.904, "alpha": 88.13, "beta": 87.46, "gamma": 76.31}, "sites": [["Hg", "1a", 0, 0, 0], ["P", "1a", 0.9998, 0.5402, 0.3734], ["I", "1a", 0.5021, 0.043, 0.8158], ["F", "1a", 0.1303, 0.6423, 0.5602], ["F", "1a", 0.2068, 0.2447, 0.3916], ["F", "1a", 0.2463, 0.6331, 0.2281], ["F", "1a", 0.7534, 0.4535, 0.5052], ["F", "1a", 0.7943, 0.8418, 0.3367], ["F", "1a", 0.8665, 0.4471, 0.173]]}}, "notes_on_the_results": {"notes": ["DFT reaches this structure both by itself and after a learned potential has taken the relaxation's first steps. No distortion of lower symmetry was looked for, except any that an order of spins or orbitals brings, so the crystal may be unstable against one.", "The crystal's relaxation moved far from the starting structure.", "Through its 2 I and 5 F, Hg shares a face with 1 P, an edge with 1 P, and corners with 4 Hg. Through its 6 F, P shares a face with 1 Hg, and an edge with 1 Hg.", "The strongest bonds, judged by their lengths, form layers, and the shortest contact between those is Hg–F at 3.12 Å.", "The formation energy is relative to solid Hg, black P (measured enthalpies usually start from red P or else from white P, which lies higher), solid I₂ and F₂ molecules.", "The HgF₂ in the mixture lies 8 meV per atom below a measured form, which is in space group Fm-3m (COD 1010580).", "No moments survive from a start with parallel spins.", "The band gap is indirect, from the zone-boundary point k = (0.5, 0, 0) to Γ. The least direct gap lies at Γ. Here k is in the reciprocal axes of the conventional cell."]}, "run_times": {"relaxation_and_ground_state": ["The learned potential PET-MAD, first guess at the structure, which DFT may not use (9 atoms): 14 s on 4 vCPUs (AMD EPYC).", "r²SCAN+rVV10 single point, 3 runs (9 atoms): from 10 s (36 k-points) to 33 s (60 k-points, spin-polarised) on 4 vCPUs (Intel Xeon), summing to 74 s.", "r²SCAN+rVV10 relaxation, 4 runs (9 atoms): from 7 s (48 k-points, 6 steps) to 29 s (60 k-points, 11 steps) on 16 vCPUs (Intel Xeon), summing to 74 s.", "r²SCAN+rVV10 single point with band energies (9 atoms, 60 k-points, bands at 230 k-points): 18 s on 16 vCPUs (Intel Xeon).", "r²SCAN+rVV10 single point with band energies (9 atoms, 60 k-points, bands at 38 k-points): 20 s on 4 vCPUs (Intel Xeon).", "r²SCAN+rVV10+SOC single point with band energies (9 atoms, 36 k-points, bands at 13 k-points): 6 s on 16 vCPUs (AMD EPYC).", "Together these used 33 vCPU-minutes."]}}